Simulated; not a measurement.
{"title": "The resistivity that dilute Zn adds to Al3Sc", "method": "Plane-wave PAW DFT in our DFT code, at 570 eV with a Fermi–Dirac smearing of 0.1 eV. In a small cell of 64 sites, r²SCAN relaxed each defect from one or more shaken starts with no symmetry, and the lowest end was searched for lower electronic and magnetic states in each functional but LAK, which is run without spin, and only where r²SCAN finds no moment. A moment that gains under 0.01 eV is dropped. That form, and up to two within 0.2 eV of it, were then relaxed with their symmetry held in a large cell of 216 sites at the crystal's own lattice, which chose between them. The resistivity is that of a lone defect in the infinite metal, to all orders in the large cell's self-consistent potential (on 4×4×4 k-points), and is averaged over its equivalent sites and orientations. One at.% is one defect for each 100 of the crystal's atoms. PBEsol, RPBE and LAK take the same structure, scaled to their own volume of the crystal. It's the cold, dilute limit, with no phonons, clusters or Kondo effect, and with no spin–orbit coupling unless that is named.", "our tests": "In our r²SCAN tests on about ten symmetric defects in six good metals, a denser mesh or a smearing of 0.04 eV changed the resistivity by at most 2%, and a cell of half the size by at most 4% (or 5% for one very weak scatterer). On 28 impurities' places, about twice as many fresh starts of the same kinds found nothing lower by more than about 0.01 eV, but other kinds of start often did. The functionals' spread is no bound on the error. Where H, B, C, N, O, F, P, S, Cl or Ar stands for a host atom, it was also searched from farther off that site. That found a lower form or pair at about one site in five, as their records say. Other guests had that search only in a few roomy hosts. About 600 of the searched sites also had a wider search in VASP, which led to a still lower form or pair at about 4% of them, so some of the rest probably have one too.", "lab check": "This method passed its lab check on elemental metals. The main method differed from the measured residual resistivities of 67 solutes and vacancies, in 12 elemental metals, by 30% on average, where our limit for passing is 35%. The 6 vacancies were off by a factor of 1.6 on average (5 too high), and the 12 solutes in cobalt by a factor of 1.6 on average (11 too low). The worst was a magnetic solute, too low by a factor of 4.9 in r²SCAN, but within a quarter in three other functionals. The main method differed from 6 less certain values, among them Ru's only two, by a factor of 2.3 on average. We found no measurement for Rh, Ir or a compound.", "host": {"formula": "Al3Sc", "structure": "L12", "space group": "Pm-3m (221)", "a, b and c in r²SCAN, Å": [4.087, 4.087, 4.087]}, "defects": [{"defect": "Zn on the Sc site", "the added resistivity in the dilute limit, in µΩ·cm per at.%, as a mean over directions": {"r²SCAN": 19.7, "PBEsol": 20.0, "RPBE": 18.7, "LAK": 18.2}, "the methods' range, as % of their mean": 9, "that resistivity from the small cell, in r²SCAN": {"relaxed": 19.7, "with the host's atoms left on their sites": 18.1}, "the relaxed defect, in r²SCAN": {"nearest atoms' distances from it, Å (and those of their sites in the perfect crystal)": ["12 Al at 2.84 (2.89)"], "largest move of a host atom, Å": 0.05, "swelling of the crystal at a fixed number of sites, Å³, from the stress": -1.3, "Bader charge, e": -0.32, "host atoms' median Bader charges, e": {"Sc": 1.26, "Al": -0.42}}, "search": {"starts": 1}}, {"defect": "Zn on the Al site", "the added resistivity in the dilute limit, in µΩ·cm per at.%, as a mean over directions": {"r²SCAN": 1.21, "PBEsol": 1.16, "RPBE": 1.15, "LAK": 1.25}, "the methods' range, as % of their mean": 8, "that resistivity from the small cell, in r²SCAN": {"relaxed": 1.22, "with the host's atoms left on their sites": 1.3}, "the relaxed defect, in r²SCAN": {"nearest atoms' distances from it, Å (and those of their sites in the perfect crystal)": ["8 Al at 2.87 (2.89)", "4 Sc at 2.90 (2.89)"], "largest move of a host atom, Å": 0.02, "swelling of the crystal at a fixed number of sites, Å³, from the stress": -1.3, "Bader charge, e": -0.77, "host atoms' median Bader charges, e": {"Sc": 1.26, "Al": -0.42}}, "search": {"starts": 1}}], "where it sits": {"about": "Each place's energy over the lowest one's, in eV, with any host atom that it replaces returned to the crystal. Vibrations are left out, and this doesn't say how much dissolves. The energies depend on the host's chemical potentials, and are given at the two outer bounds, where one of its own point defects costs nothing. A compound that forms a second phase first can stop an eV or more short of either. A functional is left out if those defects lack it, or if in it they would form by themselves. A place that is lowest at both bounds is lowest at any composition, and otherwise these don't settle it.", "at the bound that is rich in Al": {"on the Sc site": {"r²SCAN": 0.29, "PBEsol": 0.11, "RPBE": 0.2}, "on the Al site": {"r²SCAN": 0.0, "PBEsol": 0.0, "RPBE": 0.0}}, "at the bound that is rich in Sc": {"on the Sc site": {"r²SCAN": 3.75, "PBEsol": 3.48, "RPBE": 3.17}, "on the Al site": {"r²SCAN": 0.0, "PBEsol": 0.0, "RPBE": 0.0}}, "halfway between those": {"on the Sc site": {"r²SCAN": 2.02, "PBEsol": 1.79, "RPBE": 1.68}, "on the Al site": {"r²SCAN": 0.0, "PBEsol": 0.0, "RPBE": 0.0}}}, "series": ["The resistivity of Zn in place of an atom in conductors for wiring", "The resistivity of foreign atoms on the Sc site of Al3Sc", "The resistivity of foreign atoms on the Al site of Al3Sc"], "structures, in r²SCAN": {"crystal": {"primitive vectors, Å": [[4.0871, 0.0, 0.0], [0.0, 4.0871, 0.0], [0.0, 0.0, 4.0871]], "atoms, Å": ["Sc 0 0 0", "Al 0 2.0435 2.0435", "Al 2.0435 0 2.0435", "Al 2.0435 2.0435 0"], "supercell, in primitive vectors": [[3, 0, 3], [0, 3, 3], [-3, 0, 3]]}, "Zn on the Sc site": {"place in the crystal, Å": [0.0, 0.0, 0.0], "nearest atoms, from there": ["Zn 0 0 0", "Al -2.009 -2.009 0", "Al 0 2.009 2.009", "Al 2.009 0 2.009", "Al 2.009 2.009 0", "Al 0 2.009 -2.009", "Al 2.009 0 -2.009", "Al 0 -2.009 -2.009", "Al 0 -2.009 2.009", "Al 2.009 -2.009 0", "Al -2.009 0 -2.009", "Al -2.009 0 2.009", "Al -2.009 2.009 0", "Sc 4.11 0 0", "Sc 0 0 4.11", "Sc 0 0 -4.11", "Sc 0 4.11 0", "Sc 0 -4.11 0", "Sc -4.11 0 0"]}, "Zn on the Al site": {"place in the crystal, Å": [0.0, 2.044, 2.044], "nearest atoms, from there": ["Zn 0 0 0", "Al -2.029 0 2.032", "Al 2.029 -2.032 0", "Al 2.029 0 -2.032", "Al 2.029 0 2.032", "Al 2.029 2.032 0", "Al -2.029 -2.032 0", "Al -2.029 0 -2.032", "Al -2.029 2.032 0", "Sc 0 -2.051 -2.051", "Sc 0 -2.051 2.051", "Sc 0 2.051 2.051", "Sc 0 2.051 -2.051", "Al 0 0 4.082", "Al 0 0 -4.082", "Al 0 4.082 0", "Al 0 -4.082 0", "Al 4.094 0 0", "Al -4.094 0 0"]}}, "run_times": ["r²SCAN relaxation of the perfect crystal in our DFT code (4 atoms): 6 s on 8 vCPUs (AMD EPYC).", "r²SCAN relaxations from several starts, without symmetry, in our DFT code, 2 runs (64 atoms): 234 to 393 s each on 16 vCPUs (AMD EPYC).", "r²SCAN search for lower electronic states in our DFT code, 2 runs (64 atoms): 154 to 453 s each on 16 vCPUs (AMD EPYC 9R45, Intel Xeon).", "PBEsol stresses of the perfect crystal, for its volume, in our DFT code (4 atoms): 9 s on 8 vCPUs (AMD EPYC).", "PBEsol search for lower electronic states in our DFT code, 2 runs (64 atoms): 49 to 146 s each on 16 vCPUs (AMD EPYC, Intel Xeon).", "RPBE stresses of the perfect crystal, for its volume, in our DFT code (4 atoms): 8 s on 8 vCPUs (AMD EPYC).", "RPBE search for lower electronic states in our DFT code, 2 runs (64 atoms): 72 to 86 s each on 16 vCPUs (Intel Xeon).", "r²SCAN relaxation in our DFT code, 2 runs (216 atoms): 119 to 139 s each on 16 vCPUs (AMD EPYC 9755, Intel Xeon).", "r²SCAN residual resistivity in our DFT code, 6 runs (64 to 216 atoms): 25 to 608 s each on 16 vCPUs (AMD EPYC, AMD EPYC 9R45, Intel Xeon, Intel Xeon 6975P-C).", "PBEsol residual resistivity in our DFT code, 2 runs (216 atoms): 254 to 446 s each on 16 vCPUs (AMD EPYC, Intel Xeon).", "RPBE residual resistivity in our DFT code, 2 runs (216 atoms): 180 to 207 s each on 16 vCPUs (AMD EPYC).", "LAK stresses of the perfect crystal, for its volume, in our DFT code (4 atoms): 9 s on 8 vCPUs (AMD EPYC).", "LAK residual resistivity in our DFT code, 2 runs (216 atoms): 491 to 574 s each on 16 vCPUs (Intel Xeon).", "r²SCAN single point on the perfect supercell in our DFT code, 2 runs (64 to 216 atoms): 6 to 18 s each on 16 vCPUs (AMD EPYC).", "PBEsol single point on the perfect supercell in our DFT code (216 atoms): 18 s on 16 vCPUs (AMD EPYC).", "RPBE single point on the perfect supercell in our DFT code (216 atoms): 18 s on 16 vCPUs (AMD EPYC).", "r²SCAN stresses of the perfect crystal, for its volume, in our DFT code (4 atoms): 10 s on 8 vCPUs (AMD EPYC)."]}